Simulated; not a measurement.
{"formula": "PrMo2Si2C", "space_group": "P4/mmm", "property": "plasma frequency and Fermi velocity", "method": {"name": "r²SCAN", "program": "Our DFT code and BoltzTraP2 26.3.1", "known_error": "In our tests on 28 metals, its plasma frequencies missed the measured ones by 13% in the median and were mostly too high, most of all in the magnets Fe and FeSn, at 1.7 and 2.6 times the measured."}, "notes": ["BoltzTraP2 interpolated the bands from 205 irreducible k-points. The sums over the Fermi surface are at 300 K, without spin–orbit coupling. The plasma frequency is Drude's, unscreened. All electrons are taken to have one mean free path λ, which isn't calculated. Correlations that make electrons heavier are left out.", "The remaining notes are on the crystal's structure and ground state.", "Pr is calculated as trivalent, with its 4f electrons held in the core, so their moment and levels are left out. Its PAW file is pslibrary's, regenerated with an added f projector that was set by agreement with VASP."], "values": {"plasma_frequency_eV": 3.84, "rms_fermi_velocity_1e5_m_per_s": 4.45, "resistivity_times_mean_free_path_1e-16_ohm_m2": 15.6, "lowest_plasma_frequency_eV": 3.53, "highest_plasma_frequency_eV": 3.99, "resistivity_times_mean_free_path_along_best_axis_1e-16_ohm_m2": 14.8, "resistivity_times_mean_free_path_along_worst_axis_1e-16_ohm_m2": 17.5}, "structure": {"cell": {"a": 4.222, "c": 5.448}, "sites": [["Pr", "1a", 0, 0, 0], ["Mo", "2e", 0, 0.5, 0.5], ["Si", "2h", 0.5, 0.5, 0.2228], ["C", "1b", 0, 0, 0.5]], "relaxed_in": "r²SCAN", "starting_structure": "a measured one from the Crystallography Open Database"}, "ground_state": {"method": "r²SCAN", "program": "our DFT code", "energy_above_hull_meV_per_atom": 0, "magnetic_order_without_4f_moments": "none"}, "notes_on_the_results": {"notes": ["The plasma frequency is 3.99 eV in the ab plane and 3.53 along c, with a root mean square of 3.84. On their own k-mesh, these sums have 0.46 states per eV and atom at the Fermi level.", "The resistivity times λ is 14.8 × 10⁻¹⁶ Ω m² in the ab plane and 17.5 along c, with a harmonic mean of 15.6."]}, "run_times": {"this_property": ["Our DFT code, r²SCAN single point with band energies, 3 runs (6 atoms, 490 k-points): from 15 s (bands at 320 k-points) to 20 s (bands at 205 k-points) on 4 vCPUs (AMD EPYC), summing to 52 s.", "BoltzTraP2, band interpolation and Boltzmann transport, 2 runs (6 atoms, 5 bands): 4 s (84 irreducible k-points) and 5 s (205 irreducible k-points) on 4 vCPUs (AMD EPYC).", "Together these used 4.1 vCPU-minutes."]}}